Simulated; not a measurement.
{"formula": "Y2Zr2GaSb", "space_group": "I4mm", "property": "electric field gradients and quadrupole couplings", "method": {"name": "r²SCAN", "program": "dft", "known_error": "In our tests on 74 crystals, none a known magnet or with a U, 83 quadrupole couplings lay typically 10% from the measured ones, but small ones can be far off, and in four salts with nearly degenerate d orbitals Fe's Mössbauer splittings were mostly 1.6 to 3 times too large."}, "notes": ["The gradients are for atoms at rest. Vzz is the tensor's principal value of largest size. A coupling is the size of eQVzz/h, for the isotope's tabulated quadrupole moment Q (Stone, IAEA, INDC(NDS)-0833, 2021). A site's number counts its element's sites in the structure's order.", "Spin–orbit coupling is left out, which can move the gradients at and beside Sb. In our tests it moved some heavy elements' by next to nothing, and Bi's in Bi₂Se₃ by over half.", "The gradients are those of the magnetic state, whose order, uneven filling of the orbitals or slight distortion can give a site a gradient or an asymmetry that the structure's symmetry forbids. Where it makes a site's atoms differ, the largest is given. An NQR line leaves out the hyperfine field of that order, which would split it.", "The remaining notes are on the crystal's structure and ground state.", "r²SCAN can give a metal moments that are too large, or that the real one lacks, and can choose the wrong order."], "caution": "Some of these results are doubtful; see the notes after them.", "structure": {"cell": {"a": 4.281, "c": 16.306}, "sites": [["Y", "2a", 0, 0, 0], ["Y", "2a", 0, 0, 0.3536], ["Zr", "4b", 0, 0.5, 0.1676], ["Ga", "2a", 0, 0, 0.545], ["Sb", "2a", 0, 0, 0.804]], "relaxed_in": "r²SCAN", "starting_structure": "a calculated one from the Open Quantum Materials Database"}, "values": {"sites": {"Y1": {"Vzz_1e21_V_per_m2": -0.27, "asymmetry": 0.0}, "Y2": {"Vzz_1e21_V_per_m2": -5.4, "asymmetry": 0.0}, "Zr": {"Vzz_1e21_V_per_m2": -1.59, "asymmetry": 0.49, "isotope": "91Zr", "quadrupole_coupling_size_MHz": 6.76, "highest_NQR_line_MHz": 1.95}, "Ga": {"Vzz_1e21_V_per_m2": -0.87, "asymmetry": 0.0, "isotope": "69Ga", "quadrupole_coupling_size_MHz": 3.6, "highest_NQR_line_MHz": 1.8}, "Sb": {"Vzz_1e21_V_per_m2": 1.6, "asymmetry": 0.0, "Vzz_axis": "along c (towards a neighbouring Y)", "isotope": "121Sb", "quadrupole_coupling_size_MHz": 21.0, "highest_NQR_line_MHz": 6.29}}}, "ground_state": {"method": "r²SCAN", "program": "dft", "energy_above_hull_meV_per_atom": 44, "magnetic_order": "ferromagnetic"}, "notes_on_the_results": {"notes": ["By Löwdin's projections, Sb's p orbital along the axis of Vzz holds 1.29 electrons, and the two across it 1.30 each on average. These counts move charge from anions to cations, so they compare only between sites with like neighbours, and to about 0.03 electron. In our tests an imbalance of under 0.2 electron followed the gradient poorly.", "At Y1, Y2, Zr and Ga, a coarser mesh of k-points may change the gradient by up to a quarter, or by 0.04 × 10²¹ V/m² where it is small."]}, "run_times": {"this_property": ["r²SCAN single point with electric field gradients, 2 runs (6 atoms, spin-polarised): 49 s (1,600 k-points) and 74 s (2,700 k-points) on 16 vCPUs (AMD EPYC).", "r²SCAN single point (6 atoms, 576 k-points, spin-polarised): 94 s on 4 vCPUs (AMD EPYC).", "Together these used 39 vCPU-minutes."]}}